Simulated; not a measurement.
{"formula": "Ba2PtAu2", "space_group": "C2/m", "property": "relaxed structure and formation energy", "method": {"name": "r²SCAN", "program": "our DFT code", "known_error": "On alloys and other crystals with few anions or none in our tests, it missed measured formation enthalpies by 0.05 eV per atom and volumes by 1.5% on average. Its competing phases and elements may have used any of our builds. Put on one zero, their energies agreed within 0.13 meV per atom in nine of ten, but about one magnetic run in fifty ended in another state."}, "notes": ["A learned potential took the relaxation's first steps, and DFT finished it. No distortion of lower symmetry was looked for, except any that an order of spins or orbitals brings, so the crystal may be unstable against one.", "The values with spin–orbit coupling rest on a further run, with no atom moved. All the others leave it out. In our tests on six compounds, our DFT code and VASP differed by 0.01 eV per atom on average in the coupling's effect on the formation energy.", "The hull is built from a list of measured and predicted phases of these elements, in the same method. Most of those were relaxed by a learned potential and then loosely by DFT, which in a few left the potential's cell as it was.", "In our tests the cohesive energies of 22 transition metals missed by 0.4 eV per atom on average, and a compound carries its elements' errors in proportion.", "The states at the Fermi level are averaged over about 0.1 eV.", "A label such as Ba1 counts that element's sites, in the structure's order.", "The formation energy is relative to bcc Ba, fcc Pt and fcc Au.", "Our list of phases has no other structure of this formula, so none was compared."], "values": {"formation_energy_eV_per_atom": -0.807, "energy_above_hull_meV_per_atom": 40, "cohesive_energy_eV_per_atom": 4.13, "band_gap_eV": 0.0, "states_at_fermi_level_per_eV_per_atom": 0.39, "unenhanced_sommerfeld_coefficient_mJ_per_K2_per_mol_of_atoms": 0.93, "density_g_per_cm3": 9.59, "volume_Å3_per_atom": 29.9, "magnetic_order": "none", "formation_energy_with_spin_orbit_eV_per_atom": -0.779, "band_gap_with_spin_orbit_eV": 0.0, "states_at_fermi_level_with_spin_orbit_per_eV_per_atom": 0.41, "dimensions_of_bonding": 3, "is_polar": false, "nearest_neighbours_Å": {"Pt–Au": 2.75, "Ba–Pt": 3.23}, "neighbours": {"Ba1": "2 Pt at 3.23 Å and 6 Au at 3.31 to 3.51 Å", "Ba2": "4 Pt (2 at 3.37, 1 at 3.61 and 1 at 3.62 Å) and 7 Au (2 at 3.39, 3 at 3.45 and 2 at 3.60 Å)", "Pt": "3 Au at 2.75 Å and 6 Ba at 3.23 to 3.62 Å", "Au1": "2 Pt at 2.75 Å, 1 Au at 2.75 Å and 6 Ba (1 at 3.31, 2 at 3.39 and 3 at 3.45 Å)", "Au2": "1 Pt at 2.75 Å, 1 Au at 3.19 Å and 7 Ba at 3.38 to 3.60 Å"}, "lowest_mixture_of_other_formulas": [{"formula": "BaAu2", "space_group": "P6/mmm", "share_of_atoms": 0.6, "formation_energy_eV_per_atom": -0.816, "structure_is_from": "the Materials Project"}, {"formula": "BaPt", "space_group": "P6_3/mmc", "share_of_atoms": 0.4, "formation_energy_eV_per_atom": -0.893, "structure_is_from": "the Materials Project"}], "energy_above_that_mixture_meV_per_atom": 40}, "structure": {"cell": {"a": 11.899, "b": 4.556, "c": 12.449, "beta": 117.62}, "sites": [["Ba", "4i", 0.0853, 0, 0.3872], ["Ba", "4i", 0.3041, 0, 0.8663], ["Pt", "4i", 0.426, 0, 0.1923], ["Au", "4i", 0.0398, 0, 0.9122], ["Au", "4i", 0.3665, 0, 0.3808]], "relaxed_in": "r²SCAN", "before_relaxation": {"source": "a calculated one from the Alexandria database", "space_group": "C2/m", "cell": {"a": 12.027, "b": 4.607, "c": 12.563, "beta": 117.42}, "sites": [["Ba", "4i", 0.0851, 0, 0.3875], ["Ba", "4i", 0.304, 0, 0.8667], ["Pt", "4i", 0.4266, 0, 0.1919], ["Au", "4i", 0.0388, 0, 0.9114], ["Au", "4i", 0.3661, 0, 0.3806]]}}, "notes_on_the_results": {"notes": ["No lower state came from starting with parallel spins."]}, "run_times": {"relaxation_and_ground_state": ["The learned potential PET-MAD, first guess at the structure, which DFT may not use (10 atoms): 21 s on 4 vCPUs (AMD EPYC).", "Our DFT code, r²SCAN single point, 2 runs (10 atoms): 16 s (128 k-points, light settings) and 19 s (40 k-points, spin-polarised) on 4 vCPUs (AMD EPYC).", "Our DFT code, r²SCAN single point, 3 runs (10 atoms): from 9 s (128 k-points, spin-polarised, light settings) to 14 s (384 k-points) on 16 vCPUs (AMD EPYC), summing to 34 s.", "Our DFT code, r²SCAN relaxation (10 atoms, 128 k-points, 5 steps): 8 s on 16 vCPUs (AMD EPYC).", "Our DFT code, r²SCAN single point with band energies (10 atoms, 196 k-points, bands at 253 k-points): 33 s on 16 vCPUs (AMD EPYC).", "Our DFT code, r²SCAN single point with density of states (10 atoms, 100 k-points, 800-point k-mesh for the density of states): 21 s on 16 vCPUs (AMD EPYC).", "Our DFT code, r²SCAN+SOC single point with density of states (10 atoms, 100 k-points, 800-point k-mesh for the density of states): 65 s on 16 vCPUs (AMD EPYC).", "Together these used 47 vCPU-minutes."]}}